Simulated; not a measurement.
{"material": "amorphous SiO₂/largely crystalline HfO₂ with an oxide layer of 50% C and 50% Gd", "family": "dipole layers between amorphous silica and largely crystalline hafnia", "design": {"dopant": "Gd", "codopant": "C", "share": 50}, "added_cations_1e14_per_cm2": {"C": 3.63, "Gd": 3.63}, "method": "Learned potentials made this structure. NEP89 quenched the two films, and PET-MAD relaxed them, and then, with every mass set to 25 u, melted the middle of the stack at 5000 K, held it at 3200 K for 4.5 ps, cooled it to 1400 K in 9 ps and then to 100 K, and relaxed it. r²SCAN in VASP at 420 eV (PAW, Γ point, dipole correction) then relaxed it for up to 12 steps, towards 0.12 eV/Å. Atoms tagged 0 stayed where the potentials put them, and those tagged 2 moved as one body. A threshold shift is the vacuum step of a blank, which is the same stack with a layer of HfO₂, less this stack's. The learned potential is poor for open 4f shells, so it melted Y in place of Gd, and only the DFT relaxation tells the two apart. There Gd is trivalent, with its 4f electrons held in the core, so their levels are left out of the gap. In trials with C alone, no chain of bonds joined the silica to the hafnia in 12 of 16 cells. The shift of such a cell is that of two separate faces with the oxide between them, and not of a bonded gate stack. About half of the carbon was free CO₂. Our DFT code has no PAW file of Eu, Gd or Yb with 4f in the core, so VASP calculated these cells. The undoped ones are our DFT code's.", "check_against_measurements": "This method missed its check: for six elements, differences between mean shifts were 0.32 V off, where 0.25 was allowed and predicting no change gives 0.44. That supports a large change's direction, and not its size. The other quantities are unchecked. No measured shift was compared for C. Measured with Gd alone, in other stacks: about −0.35 V from a cap of unknown dose, though +0.11 V without the gate's silicon overlayer (Caraveo-Frescas et al., Applied Physics Letters, 2012).", "limits": "There is no silicon channel, gate metal or fixed charge, and the layer was put at the interface by hand. The potentials have no explicit long-range electrostatics. PET-MAD's energies favour large dipoles more than r²SCAN's do, so it probably exaggerates differences between layers. The slab's free faces can set its gap. The melt's height is fixed by an assumed volume for each oxide, which the added thickness mostly repeats.", "note": "This is one small glass. Its step scatters from glass to glass by 0.6 to 1.2 V, depending on the layer, so only the mean of many is a prediction. A state's shares are of its weight inside VASP's PAW spheres, and another division would give other shares.", "zero_of_the_shifts": "The blank only adds HfO₂ to HfO₂, which should shift nothing, yet its vacuum step lies 0.26 ± 0.05 V from that of the stack with no layer, for an unknown cause. So the zero of these shifts is unsure by about that much, and those from the blank were mostly more negative than the measured ones.", "threshold_shift_of_all_cells_V": {"mean": -0.53, "standard_error": 0.09, "cells": 125, "mean_from_the_stack_with_no_layer": -0.276}, "r2SCAN": {"vacuum_step_hafnia_less_silica_eV": 0.102, "slab_gap_eV": 3.894, "highest_filled_state_shares": {"O": 0.95, "Si": 0.0, "Hf": 0.05, "C": 0.0, "Gd": 0.0}, "lowest_empty_state_shares": {"O": 0.48, "Si": 0.3, "Hf": 0.0, "C": 0.0, "Gd": 0.22}, "threshold_shift_V": -1.746, "largest_force_left_eV_per_angstrom": 0.227, "dopants": {"C": {"effective_coordination_number": 2.44, "oxygen_bond_angstrom": 1.228, "share_of_its_oxygens_on_Si": 0.0, "share_of_its_oxygens_on_Hf": 0.3}, "Gd": {"effective_coordination_number": 5.4, "oxygen_bond_angstrom": 2.278, "share_of_its_oxygens_on_Si": 0.3, "share_of_its_oxygens_on_Hf": 0.5}}, "Si_O_Si_bridges": 45, "oxygens_on_one_Si": 6, "O_O_bonds": 0}, "structure_from_the_learned_potentials": {"cell_angstrom": [10.5, 10.5, 30.0], "elements": "O O O O O O Si Si Si O O O Si O Si Si Si Si O O O O O Si O O O Si O O Si O O O Si O O O Si O O Si O O O O O Si Si O Si O O O O O Si O O Si O Si O Si Si Si O O Si O O O O Hf Hf O Hf Hf O O Hf O O O Hf O O O O O O O Hf O Hf O O O O O Hf Hf O O O Hf Hf Hf O Hf O Hf O O O Hf O Hf O O O O O Hf O O O O O Hf O O Hf O Hf O O O Hf O O Hf Hf O O O C O Gd O O C O Gd O O O O Gd C O Gd O O C O", "tags": "1100110000001101000110000111010110110110110000010000101110000101010101111222211212222121212221212122212221121111211212122121111222121111111122121111111111111111111111", "positions_angstrom": [[0.694, 5.606, 12.025], [2.943, 6.869, 10.923], [2.245, 6.961, 6.002], [9.739, 0.756, 5.216], [2.893, 2.262, 11.19], [7.011, 10.21, 10.259], [4.377, 3.445, 6.784], [8.325, 4.834, 6.564], [2.793, 5.748, 6.93], [3.972, 4.904, 6.151], [1.731, 2.239, 8.854], [9.006, 8.667, 5.543], [3.426, 0.749, 11.462], [2.01, 10.458, 11.805], [6.05, 4.673, 8.792], [6.1, 1.429, 12.865], [5.438, 9.182, 6.62], [8.047, 7.608, 6.34], [8.058, 1.578, 6.986], [2.806, 4.508, 9.979], [5.212, 5.854, 9.756], [2.16, 9.079, 7.753], [0.265, 2.458, 6.792], [9.608, 6.411, 8.575], [4.755, 3.789, 8.344], [7.109, 4.21, 9.899], [0.804, 8.178, 11.963], [7.918, 9.838, 11.637], [3.973, 8.956, 5.944], [8.844, 4.084, 11.852], [6.451, 1.424, 6.864], [6.619, 2.398, 11.617], [2.413, 6.744, 13.51], [10.213, 9.863, 7.423], [10.126, 4.781, 11.151], [0.471, 3.528, 10.586], [1.187, 9.284, 5.345], [6.51, 4.943, 12.454], [3.84, 6.854, 14.292], [9.506, 5.06, 7.676], [9.534, 5.889, 10.09], [1.719, 6.859, 12.098], [5.422, 9.258, 8.263], [1.712, 4.614, 7.402], [3.032, 2.526, 6.67], [6.487, 8.022, 6.214], [5.645, 2.652, 6.152], [3.515, 5.92, 9.735], [9.346, 2.083, 6.126], [3.34, 6.514, 8.243], [2.411, 8.58, 6.217], [6.914, 4.845, 7.411], [0.52, 2.25, 13.718], [8.411, 7.38, 7.949], [0.625, 9.622, 9.791], [7.169, 0.19, 12.812], [1.984, 3.124, 10.2], [0.404, 7.352, 8.346], [8.251, 6.157, 5.627], [1.647, 2.975, 7.424], [6.047, 0.08, 6.06], [0.605, 9.673, 11.39], [5.942, 1.275, 8.397], [7.264, 3.865, 11.494], [10.173, 9.781, 5.802], [5.681, 10.474, 9.348], [8.738, 3.546, 5.642], [4.285, 0.13, 10.196], [0.667, 8.96, 8.366], [4.894, 7.585, 13.3], [9.567, 10.204, 11.71], [4.561, 0.862, 12.618], [7.484, 6.733, 19.111], [2.05, 4.457, 23.252], [9.047, 4.451, 23.258], [0.298, 0.316, 22.96], [0.303, 7.04, 24.354], [7.317, 8.052, 20.678], [5.554, 9.378, 21.026], [7.301, 5.566, 22.973], [9.008, 0.299, 19.617], [7.301, 0.317, 22.967], [5.552, 5.897, 24.784], [0.282, 3.037, 22.769], [3.799, 1.788, 24.353], [2.06, 6.87, 21.033], [2.048, 0.648, 24.77], [8.137, 4.134, 15.982], [5.547, 3.085, 24.738], [3.805, 4.259, 19.162], [2.058, 8.34, 24.716], [3.817, 8.29, 22.765], [0.294, 1.789, 24.352], [9.06, 4.188, 21.069], [3.808, 7.043, 24.353], [10.495, 9.233, 19.044], [9.054, 8.338, 24.73], [9.792, 8.855, 16.962], [2.054, 5.901, 24.776], [2.041, 3.087, 24.719], [5.553, 9.702, 23.249], [2.012, 5.412, 19.572], [9.05, 0.642, 24.778], [3.802, 0.317, 22.958], [5.558, 8.339, 24.728], [7.254, 2.829, 20.613], [2.096, 0.26, 19.35], [5.553, 4.452, 23.261], [5.491, 6.899, 20.652], [3.853, 2.775, 20.596], [0.365, 4.118, 19.167], [5.59, 5.435, 19.263], [5.544, 0.642, 24.776], [0.265, 1.255, 19.148], [3.477, 6.769, 18.942], [7.297, 1.789, 24.36], [5.561, 4.201, 21.098], [9.049, 9.702, 23.251], [2.079, 1.669, 20.869], [9.056, 5.895, 24.782], [3.807, 3.038, 22.772], [5.593, 6.454, 17.447], [3.805, 5.564, 22.968], [4.248, 7.925, 17.362], [6.138, 2.343, 14.155], [7.474, 1.436, 19.032], [5.55, 1.698, 20.741], [9.04, 3.086, 24.736], [7.295, 3.035, 22.775], [2.051, 9.706, 23.245], [9.089, 9.428, 21.16], [0.299, 5.563, 22.967], [3.766, 8.062, 20.647], [3.671, 1.406, 18.937], [0.289, 7.946, 20.702], [9.087, 6.869, 20.948], [2.011, 9.446, 20.985], [7.588, 9.309, 19.101], [0.314, 2.757, 20.664], [3.489, 7.744, 15.607], [0.297, 8.288, 22.768], [7.305, 7.042, 24.36], [9.124, 5.416, 19.41], [7.307, 8.287, 22.77], [5.764, 9.178, 17.206], [2.579, 3.126, 16.375], [0.226, 9.239, 17.687], [4.383, 5.4, 14.698], [6.223, 4.384, 14.711], [7.728, 8.257, 11.783], [3.681, 9.278, 18.972], [8.306, 5.35, 16.234], [9.8, 0.7, 14.941], [5.61, 0.158, 19.081], [4.882, 3.254, 16.594], [0.37, 6.608, 19.141], [7.695, 6.253, 15.5], [8.995, 5.796, 17.235], [7.568, 7.876, 17.236], [3.721, 3.2, 16.479], [7.267, 4.237, 19.126], [6.083, 6.985, 11.763], [9.033, 1.688, 21.038], [1.351, 9.728, 17.395], [10.404, 1.48, 14.332], [2.045, 4.167, 21.15]]}, "structure_after_r2SCAN": {"cell_angstrom": [10.5, 10.5, 30.0], "elements": "O O O O O O Si Si Si O O O Si O Si Si Si Si O O O O O Si O O O Si O O Si O O O Si O O O Si O O Si O O O O O Si Si O Si O O O O O Si O O Si O Si O Si Si Si O O Si O O O O Hf Hf O Hf Hf O O Hf O O O Hf O O O O O O O Hf O Hf O O O O O Hf Hf O O O Hf Hf Hf O Hf O Hf O O O Hf O Hf O O O O O Hf O O O O O Hf O O Hf O Hf O O O Hf O O Hf Hf O O O C O Gd O O C O Gd O O O O Gd C O Gd O O C O", "tags": "1100110000001101000110000111010110110110110000010000101110000101010101111222211212222121212221212122212221121111211212122121111222121111111122121111111111111111111111", "positions_angstrom": [[0.704, 5.61, 12.026], [2.989, 6.843, 10.965], [2.245, 6.961, 6.002], [9.739, 0.756, 5.216], [2.928, 2.26, 11.179], [7.031, 10.195, 10.252], [4.377, 3.445, 6.784], [8.325, 4.834, 6.564], [2.793, 5.748, 6.93], [3.972, 4.904, 6.151], [1.731, 2.239, 8.854], [9.006, 8.667, 5.543], [3.444, 0.743, 11.466], [2.021, 10.468, 11.792], [6.05, 4.673, 8.792], [6.117, 1.392, 12.895], [5.438, 9.182, 6.62], [8.047, 7.608, 6.34], [8.058, 1.578, 6.986], [2.81, 4.508, 9.968], [5.215, 5.846, 9.746], [2.16, 9.079, 7.753], [0.265, 2.458, 6.792], [9.608, 6.411, 8.575], [4.755, 3.789, 8.344], [7.083, 4.181, 9.911], [0.871, 8.176, 11.983], [7.933, 9.806, 11.638], [3.973, 8.956, 5.944], [8.845, 4.068, 11.826], [6.451, 1.424, 6.864], [6.625, 2.371, 11.646], [2.444, 6.711, 13.553], [10.213, 9.863, 7.423], [10.136, 4.775, 11.159], [0.495, 3.522, 10.608], [1.187, 9.284, 5.345], [6.518, 4.907, 12.498], [3.828, 6.759, 14.43], [9.506, 5.06, 7.676], [9.552, 5.879, 10.086], [1.752, 6.84, 12.146], [5.422, 9.258, 8.263], [1.712, 4.614, 7.402], [3.032, 2.526, 6.67], [6.487, 8.022, 6.214], [5.645, 2.652, 6.152], [3.526, 5.916, 9.739], [9.346, 2.083, 6.126], [3.34, 6.514, 8.243], [2.411, 8.58, 6.217], [6.914, 4.845, 7.411], [0.191, 2.348, 13.804], [8.411, 7.38, 7.949], [0.623, 9.601, 9.8], [7.184, 0.154, 12.809], [2.002, 3.119, 10.204], [0.404, 7.352, 8.346], [8.251, 6.157, 5.627], [1.647, 2.975, 7.424], [6.047, 0.08, 6.06], [0.626, 9.658, 11.403], [5.942, 1.275, 8.397], [7.258, 3.842, 11.513], [10.173, 9.781, 5.802], [5.697, 10.469, 9.353], [8.738, 3.546, 5.642], [4.301, 0.121, 10.198], [0.667, 8.96, 8.366], [4.945, 7.484, 13.488], [9.58, 10.161, 11.722], [4.58, 0.832, 12.617], [7.544, 6.717, 19.205], [2.132, 4.444, 23.316], [9.13, 4.438, 23.322], [0.381, 0.303, 23.025], [0.386, 7.028, 24.418], [7.396, 8.055, 20.752], [5.636, 9.373, 21.1], [7.384, 5.553, 23.038], [9.096, 0.297, 19.698], [7.384, 0.304, 23.032], [5.635, 5.884, 24.849], [0.365, 3.025, 22.834], [3.882, 1.775, 24.418], [2.136, 6.866, 21.108], [2.131, 0.635, 24.835], [8.2, 4.026, 16.094], [5.629, 3.072, 24.802], [3.889, 4.258, 19.254], [2.141, 8.328, 24.781], [3.9, 8.277, 22.829], [0.377, 1.776, 24.417], [9.139, 4.18, 21.145], [3.891, 7.03, 24.417], [10.585, 9.222, 19.128], [9.136, 8.325, 24.795], [9.898, 8.834, 17.033], [2.137, 5.888, 24.841], [2.124, 3.074, 24.784], [5.636, 9.69, 23.313], [2.087, 5.412, 19.665], [9.132, 0.63, 24.842], [3.885, 0.304, 23.023], [5.641, 8.326, 24.792], [7.343, 2.818, 20.695], [2.177, 0.253, 19.451], [5.635, 4.439, 23.325], [5.563, 6.912, 20.721], [3.926, 2.773, 20.68], [0.441, 4.116, 19.269], [5.678, 5.428, 19.372], [5.627, 0.63, 24.84], [0.353, 1.242, 19.247], [3.551, 6.758, 19.042], [7.38, 1.776, 24.424], [5.643, 4.208, 21.172], [9.132, 9.689, 23.315], [2.16, 1.659, 20.956], [9.139, 5.882, 24.846], [3.89, 3.025, 22.836], [5.637, 6.418, 17.523], [3.888, 5.552, 23.033], [4.296, 7.892, 17.467], [6.16, 2.27, 14.204], [7.578, 1.445, 19.126], [5.628, 1.718, 20.81], [9.123, 3.073, 24.8], [7.378, 3.023, 22.839], [2.134, 9.694, 23.309], [9.17, 9.425, 21.231], [0.382, 5.55, 23.032], [3.838, 8.055, 20.735], [3.728, 1.413, 19.022], [0.364, 7.938, 20.784], [9.162, 6.872, 21.01], [2.09, 9.438, 21.072], [7.68, 9.303, 19.174], [0.396, 2.741, 20.746], [3.469, 7.632, 15.743], [0.38, 8.275, 22.832], [7.388, 7.03, 24.424], [9.202, 5.41, 19.506], [7.39, 8.274, 22.834], [5.798, 9.129, 17.262], [2.608, 3.196, 16.685], [0.323, 9.232, 17.771], [4.334, 5.28, 14.788], [6.245, 4.319, 14.833], [7.733, 8.226, 11.783], [3.739, 9.263, 19.058], [8.358, 5.256, 16.336], [9.499, 0.894, 15.198], [5.692, 0.16, 19.14], [4.946, 3.194, 16.732], [0.446, 6.599, 19.234], [7.722, 6.142, 15.585], [9.053, 5.733, 17.321], [7.627, 7.854, 17.304], [3.766, 3.205, 16.728], [7.349, 4.235, 19.226], [6.04, 6.973, 11.831], [9.123, 1.68, 21.117], [1.448, 9.746, 17.486], [10.09, 1.628, 14.509], [2.13, 4.156, 21.221]]}, "run_times": ["melt and quench of 2 cells with the learned potential PET-MAD, 64 runs (166 atoms): 3,452 to 7,091 s each on 4 vCPUs (AMD EPYC).", "r²SCAN relaxation in VASP, 126 runs (166 atoms): 1,033 to 8,499 s each on 16 vCPUs (AMD EPYC, Intel Xeon).", "HSE06 single point in VASP, 4 runs (166 atoms): 1,476 to 3,916 s each on 16 vCPUs (AMD EPYC)."]}